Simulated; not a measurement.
{"formula": "ZnTaO3F", "space_group": "P-1", "property": "point defect", "of": {"defect": "S on F's site"}, "method": {"name": "HSE06 supercell at one k-point, with the atoms held where r²SCAN left them after a search in PBEsol, and corrected for its size", "program": "VASP 6.6.1, with our DFT code for the band gap and the permittivities, and pydefect 0.10.1 for the correction"}, "notes": ["Charges from +3 to −1 were calculated, in a supercell of 72 atoms whose images lie 9.9 Å apart. There, at one mean-value k-point, away from Γ, VASP relaxed 15 defect structures with PBEsol, and then, with r²SCAN, the best at each charge that the defect held. A relaxation stops, often at its first step in the second functional, once it is predicted to gain under 4 meV more in the first or 8 meV in the second, and that gain is counted. One that runs out of steps may have up to 50 meV left. The size correction (after Kumagai and Oba) uses a static permittivity of 8.0 to 17.6 by axis.", "The remaining notes are on the crystal's structure and ground state.", "In a wide-gap oxide of Ti, V, Nb, Ta, Mo or W, the gap in r²SCAN is typically 0 to 15% below the measured edge of absorption, by our tests."], "caution": "Some of these results are doubtful; see the notes after them.", "structure": {"cell": {"a": 3.788, "b": 6.655, "c": 6.503, "alpha": 69.05, "beta": 88.51, "gamma": 87.3}, "sites": [["Zn", "2i", 0.1253, 0.3488, 0.2076], ["Ta", "2i", 0.2494, 0.1603, 0.7856], ["O", "2i", 0.212, 0.384, 0.9021], ["O", "2i", 0.2431, 0.3097, 0.4955], ["O", "2i", 0.2504, 0.9191, 0.1417], ["F", "2i", 0.2679, 0.8665, 0.739]], "relaxed_in": "r²SCAN", "starting_structure": "a calculated one from the Open Quantum Materials Database"}, "values": {"host_band_gap_eV": 5.98, "stable_charges": [3, 1, 0, -1], "further_charges_may_be_stable": true, "transition_levels": [{"charges": "+3/+1", "above_valence_band_eV": 2.63, "below_conduction_band_eV": 3.35}, {"charges": "+1/0", "above_valence_band_eV": 2.7, "below_conduction_band_eV": 3.27}, {"charges": "0/-1", "above_valence_band_eV": 2.71, "below_conduction_band_eV": 3.26}]}, "ground_state": {"method": "r²SCAN", "program": "our DFT code", "energy_above_hull_meV_per_atom": 33, "magnetic_order": "none"}, "notes_on_the_results": {"notes": ["VASP then ran HSE06 on five of the defect's structures and on the perfect cell, with the atoms held. Those are the states that were stable in r²SCAN or might become so, and the hybrid hasn't tested any other charge. The valence-band top is the perfect cell's highest level, moved by r²SCAN's step from its k-point to the true top, and the gap of 6.0 eV is HSE06's by our DFT code. These values leave out spin–orbit coupling, which narrows the ground state's gap by 0.02 eV.", "As the Fermi level rises through the gap, the defect's charge goes from +3 to +1, then 0, then −1. (+3/+1) lies 2.63 eV above the valence-band top and 3.35 eV below the conduction-band bottom. It takes more than one electron at once (negative U), and there the charge +2 lies 0.43 eV higher. (+1/0) lies 2.70 eV above the valence-band top and 3.27 eV below the conduction-band bottom. (0/−1) lies 2.71 eV above the valence-band top and 3.26 eV below the conduction-band bottom.", "Counting from the valence-band top, the study from r²SCAN's energies, in the same gap, has (+3/0) at 2.50 eV; (0/−1) at 2.72 eV.", "At a charge of −1, it has 2 Zn at 2.25 to 2.31 Å and 1 Ta at 2.43 Å, where F had 1 Zn at 2.05 Å and 1 Ta at 2.08 Å, and lies 0.5 Å off the site. At a charge of 0, with one unpaired electron and 77% of the atoms' spin on one S, it has 2 Zn at 2.37 to 2.49 Å, 1 Ta at 2.55 Å and 1 O at 2.86 Å, where F had 1 Zn at 2.05 Å, 1 Ta at 2.08 Å and 1 O at 2.84 Å, and lies 0.3 Å off the site. At a charge of +1, it has 1 O at 1.67 Å, where F had 1 Zn at 2.05 Å and 1 Ta at 2.08 Å (of which 1 Zn is now 2.82 Å away and 1 Ta is now 2.84 Å away), and lies 0.8 Å off the site. At a charge of +3, it has 2 O at 1.58 to 1.62 Å, where F had 1 Zn at 2.05 Å and 1 Ta at 2.08 Å (of which 1 Zn is now 3.28 Å away and 1 Ta is now 3.65 Å away), and lies 1.5 Å off the site, and one Zn atom has moved 1.1 Å away from the defect's site.", "At a charge of +2, HSE06 leaves a force of 0.8 eV/Å, net of any in the perfect cell, on an atom of a localised state that misses being stable by 0.43 eV, so that state might gain up to some tenths of an eV by relaxing.", "No charge more positive than +3 was calculated, though it may reach one, so a level may be missing. Only the nearest neighbours are listed, so longer bonds may be left out.", "The charge 0 is stable by only 0.01 eV, which is within this method's error, so it may not be stable at all. In such a compound of Ta, HSE06's gap may be too wide as well as too narrow, and the levels' depths err with it."], "on_the_method": {"known_error": "Only two deep acceptors' levels were checked, which were 0.06 and 0.13 eV deeper than measured."}}, "run_times": {"this_property": ["Our DFT code, r²SCAN single point (12 atoms, 54 k-points): 10 s on 4 vCPUs (AMD EPYC).", "Our DFT code, HSE06 single point with band energies (12 atoms, 45 k-points, bands at 8 k-points): 94 s on 16 vCPUs (AMD EPYC).", "Our DFT code, r²SCAN single point with band energies (12 atoms, 128 k-points, bands at 4 k-points): 14 s on 4 vCPUs (AMD EPYC).", "Our DFT code, r²SCAN DFPT Γ-point phonons, permittivity and Born charges with their ground state (12 atoms, 54 k-points, further k-points of its own for the field's response): 24 s on 16 vCPUs (AMD EPYC).", "pydefect, finite-size charge corrections, 20 runs: 2 to 4 s each on 4 vCPUs, summing to 53 s.", "Its runs, timed or not, include those on the perfect crystal, and the semilocal search for the defect's structures."]}}